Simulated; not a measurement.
{"formula": "FeV2Te4", "space_group": "C2/m", "property": "Bader charges", "method": {"name": "r²SCAN, with Bader's analysis of the density", "program": "our DFT code", "known_error": "In our tests on over 100 crystals, our DFT code's and VASP's mean charges of an element differed by 0.01 e in the median, and by about 0.3 e at most, in perchlorates, where our DFT code's match a calculation with all the electrons."}, "notes": ["A Bader charge is not an oxidation state: in a salt it's usually smaller, and in an alloy it also counts how the atoms share the space.", "Our own script averages the atoms' charges, and gives any maximum of the density on a bond between two like atoms of a non-metal or metalloid to those atoms.", "Electrons between the atoms, as in an electride, count as an atom's unless the density has a maximum there.", "The values leave out spin–orbit coupling.", "The remaining notes are on the crystal's structure and ground state.", "r²SCAN can give a metal moments that are too large, or that the real one lacks, and can choose the wrong order.", "r²SCAN puts the magnetic metals Cr, Fe and Co too low in energy beside many of their compounds, so this crystal's energy above the hull may be too high."], "caution": "The crystal's structure or ground state is in some doubt; see the notes after the results.", "structure": {"cell": {"a": 14.235, "b": 3.995, "c": 6.814, "beta": 119.05}, "sites": [["Fe", "2a", 0, 0, 0], ["V", "4i", 0.2506, 0, 0.2081], ["Te", "4i", 0.1124, 0, 0.7698], ["Te", "4i", 0.3638, 0, 0.7017]], "relaxed_in": "r²SCAN", "starting_structure": "a calculated one from the Alexandria database"}, "values": {"mean_charges_e": {"Fe": 0.74, "V": 1.12, "Te": -0.75}, "mean_basin_volumes_Å3": {"Fe": 13.2, "V": 12.2, "Te": 33.0}}, "ground_state": {"method": "r²SCAN", "program": "our DFT code", "energy_above_hull_meV_per_atom": 68, "magnetic_order": "ferromagnetic", "kind_of_order_is_decided_in_this_method": false}, "notes_on_the_results": {"notes": ["The remaining notes are on the crystal's structure and ground state.", "The magnetic order is undecided, since the lowest states are too close to rank with confidence."]}, "run_times": {"this_property": ["Our DFT code, r²SCAN single point with Bader charges (7 atoms, 640 k-points, spin-polarised): 72 s on 16 vCPUs (Intel Xeon)."]}}